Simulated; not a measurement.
{"formula": "Sr4Al6O12Te", "space_group": "I-43m", "property": "Bader charges", "method": {"name": "r²SCAN, with Bader's analysis of the density", "program": "our DFT code", "known_error": "In our tests on over 100 crystals, our DFT code's and VASP's mean charges of an element differed by 0.01 e in the median, and by about 0.3 e at most, in perchlorates, where our DFT code's match a calculation with all the electrons."}, "notes": ["A Bader charge is not an oxidation state: in a salt it's usually smaller, and in an alloy it also counts how the atoms share the space.", "Our own script averages the atoms' charges, and gives any maximum of the density on a bond between two like atoms of a non-metal or metalloid to those atoms.", "The values leave out spin–orbit coupling.", "The remaining notes are on the crystal's structure and ground state.", "The gap in r²SCAN is typically 20 to 30% too narrow, by our tests.", "With spin–orbit coupling a gap in r²SCAN is usually too narrow, so it needn't be nearer the real one than the gap without."], "structure": {"cell": {"a": 9.393}, "sites": [["Sr", "8c", 0.2075, 0.2075, 0.2075], ["Al", "12d", 0.25, 0.5, 0], ["O", "24g", 0.1563, 0.1563, 0.465], ["Te", "2a", 0, 0, 0]], "relaxed_in": "r²SCAN", "starting_structure": "a calculated one from the Materials Project"}, "values": {"mean_charges_e": {"Sr": 1.63, "Al": 2.57, "O": -1.7, "Te": -1.5}, "mean_basin_volumes_Å3": {"Sr": 19.9, "Al": 3.5, "O": 19.9, "Te": 75.4}}, "ground_state": {"method": "r²SCAN", "program": "our DFT code", "energy_above_hull_meV_per_atom": 0, "magnetic_order": "none"}, "run_times": {"this_property": ["Our DFT code, r²SCAN single point with Bader charges (23 atoms, 5×5×5 k-mesh): 34 s on 4 vCPUs (AMD EPYC)."]}}